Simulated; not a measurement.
{"formula": "Cu5ZnP", "space_group": "P4/mmm", "property": "Bader charges", "method": {"name": "r²SCAN, with Bader's analysis of the density", "program": "our DFT code", "known_error": "In our tests on over 100 crystals, our DFT code's and VASP's mean charges of an element differed by 0.01 e in the median, and by about 0.3 e at most, in perchlorates, where our DFT code's match a calculation with all the electrons."}, "notes": ["Sites are numbered by element in the order of the structure's list, and are given only where an element's atoms differ by 0.05 e or more.", "A Bader charge is not an oxidation state: in a salt it's usually smaller, and in an alloy it also counts how the atoms share the space.", "Our own script averages the atoms' charges, and gives any maximum of the density on a bond between two like atoms of a non-metal or metalloid to those atoms.", "Electrons between the atoms, as in an electride, count as an atom's unless the density has a maximum there."], "values": {"mean_charges_e": {"Cu": 0.09, "Zn": 0.19, "P": -0.61}, "charges_of_unlike_sites_e": {"Cu1": 0.01, "Cu2": 0.1}, "mean_basin_volumes_Å3": {"Cu": 12.1, "Zn": 12.3, "P": 15.1}}, "structure": {"cell": {"a": 3.783, "c": 6.147}, "sites": [["Cu", "1a", 0, 0, 0], ["Cu", "4i", 0, 0.5, 0.281], ["Zn", "1c", 0.5, 0.5, 0], ["P", "1b", 0, 0, 0.5]], "relaxed_in": "r²SCAN", "starting_structure": "a calculated one from the Alexandria database"}, "ground_state": {"method": "r²SCAN", "program": "our DFT code", "energy_above_hull_meV_per_atom": 41, "magnetic_order": "none"}, "run_times": {"this_property": ["Our DFT code, r²SCAN single point with Bader charges (7 atoms, 968 k-points): 20 s on 4 vCPUs (AMD EPYC)."]}}